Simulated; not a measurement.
{"material": "amorphous Hf₀.₉Si₀.₁O₂ on Ge₇Sn", "family": "amorphous insulators on silicon, germanium and other cubic channels", "design": {"channel": "Ge7Sn", "host": "Hf", "guest": "Si", "share": 0.1, "nitrogen": 0}, "what": "one periodic stack of amorphous Hf₀.₉Si₀.₁O₂ and Ge₇Sn(001), with two interfaces", "formula": "Hf39Sn12Ge76O102Si4", "method": "A stack is periodic, with two abrupt interfaces on Ge₇Sn(001), and has no native oxide, interlayer, hydrogen or fixed charge. The insulator has just enough extra anions to take the electrons of the faces' cut bonds. The channel is an unstrained, ordered cell of eight atoms, and not a random alloy. The insulator was melted and quenched between the faces by the learned potential PET-MAD, with every mass set to 25 u, under restraints that keep the channel whole, its back bonds free of anions, the anions apart and the film unpolarised. Then r²SCAN relaxed it for up to about eight steps at one k-point, with the channel's inner planes held, and lined up the two sides by the potentials at their atoms. The insulator's edges are medians over 6 cells of the glass alone, which PET-MAD quenched and r²SCAN relaxed. They are from PBE0 with 1/ε∞ of exact exchange, in one snapshot of PET-MAD's zero-point and 300 K vibrations. The channel's edges are HSE06's at r²SCAN's lattice, with the valence edge raised as spin–orbit coupling raises r²SCAN's. The code is our DFT code, but for the channel's lattice and spin–orbit shift and the glass's ε∞, which are VASP's.", "check_against_measurements": {"summary": "This method failed its check, against internal photoemission from one group on 12 channels and photoemission from seven groups on silicon. Between channels, a change in the insulator's conduction edge over the channel's valence edge was 0.68 eV off (root mean square), where 0.5 was allowed and predicting no change gives 0.70. A change of insulator was 0.69 eV off for electrons, against 0.64, and 0.87 for holes, against 0.92. Without silica, both were about twice as far off as predicting no change. Against internal photoemission, the conduction edges of insulators other than silica lay 0.5 eV too low on silicon, on average, and 0.5 eV too high on germanium. Barriers for holes were 0.7 eV too high on average, and Al₂O₃'s and HfO₂'s on silicon 0.9 to 2.3 eV too high. Nine of the alloy channels weren't compared, SiGe among them. The channel's gap, which the barrier for electrons subtracts, is unchecked, as are the density, the permittivity and the bonds.", "properties": {}}, "caveats": ["The potential feels no long-range field, and it sets where the ions near the interface end up, and so the interface's dipole. Melting eight pairs again in r²SCAN moved their mean barriers by up to 0.7 eV, and the standard errors leave that out.", "A stack has a gap if r²SCAN gives it over 0.3 eV at its one k-point. The others are averaged in, and the mean is unsound if they are the majority.", "By our own rule, a cell is partly crystallised if its cations' strongest Bragg peak is over half a perfect crystal's. Glassy ones have 0.15 to 0.4 of it, and some lie between.", "The hybrid's gaps of these glasses can miss those of real films by about 2 eV either way. Silica's is 9.9 eV against a measured 8.9 (Afanas'ev and Stesmans, 2000)."], "caution": "Some of these results are doubtful; see the notes after them.", "this_stack": {"electron_barrier_ev": 2.737, "hole_barrier_ev": 3.723, "r2scan_gap_at_one_k_point_ev": 0.294}, "mean_of_all_stacks": {"electron_barrier_ev": 3.35, "hole_barrier_ev": 3.111, "percent_with_a_gap": 70.0}, "partly_crystallised": false, "strongest_bragg_peak_of_the_cations": 0.336, "mean_atom_of_the_channel_faces": {"bonds_to_insulator_anions": 2.125, "bonds_to_insulator_cations": 0.0, "bonds_along_the_face": 0.0, "share_with_under_four_bonds": 0.188}, "largest_force_left_ev_angstrom": 0.339, "quench_ps": 13.8, "structure_from_learned_potential": {"lattice_angstrom": [[11.592, 0.0, 0.0], [0.0, 11.592, 0.0], [0.0, 0.0, 32.155]], "sites_fractional": [["Ge", 0.0428, 0.0184, 0.4533], ["Ge", 0.2966, 0.309, 0.4557], ["Ge", 0.9963, 0.4826, 0.4524], ["Ge", 0.2267, 0.7542, 0.4492], ["Ge", 0.5651, 0.9915, 0.4475], ["Ge", 0.7672, 0.2898, 0.4559], ["Ge", 0.5046, 0.4952, 0.4432], ["Ge", 0.688, 0.6963, 0.4715], ["Ge", 0.136, 0.3759, 0.4066], ["Sn", 0.388, 0.1246, 0.4176], ["Ge", 0.1233, 0.8806, 0.4023], ["Sn", 0.3707, 0.634, 0.4045], ["Ge", 0.6298, 0.3719, 0.403], ["Sn", 0.865, 0.1181, 0.4164], ["Ge", 0.6415, 0.8423, 0.4029], ["Sn", 0.866, 0.6397, 0.4161], ["Ge", 0.0009, 0.2462, 0.3646], ["Ge", 0.2562, 0.0047, 0.3627], ["Ge", 0.9979, 0.754, 0.3619], ["Ge", 0.246, 0.4985, 0.3595], ["Ge", 0.5013, 0.2481, 0.3616], ["Ge", 0.7499, 0.9913, 0.3621], ["Ge", 0.5023, 0.7529, 0.3575], ["Ge", 0.7519, 0.5035, 0.3621], ["Ge", 0.125, 0.125, 0.3169], ["Ge", 0.375, 0.375, 0.3169], ["Ge", 0.125, 0.625, 0.3169], ["Ge", 0.375, 0.875, 0.3169], ["Ge", 0.625, 0.125, 0.3169], ["Ge", 0.875, 0.375, 0.3169], ["Ge", 0.625, 0.625, 0.3169], ["Ge", 0.875, 0.875, 0.3169], ["Ge", 0.0041, 0.9959, 0.2734], ["Ge", 0.2459, 0.2541, 0.2734], ["Ge", 0.0041, 0.4959, 0.2734], ["Ge", 0.2459, 0.7541, 0.2734], ["Ge", 0.5041, 0.9959, 0.2734], ["Ge", 0.7459, 0.2541, 0.2734], ["Ge", 0.5041, 0.4959, 0.2734], ["Ge", 0.7459, 0.7541, 0.2734], ["Ge", 0.125, 0.375, 0.2268], ["Sn", 0.375, 0.125, 0.2268], ["Ge", 0.125, 0.875, 0.2268], ["Sn", 0.375, 0.625, 0.2268], ["Ge", 0.625, 0.375, 0.2268], ["Sn", 0.875, 0.125, 0.2268], ["Ge", 0.625, 0.875, 0.2268], ["Sn", 0.875, 0.625, 0.2268], ["Ge", 0.0041, 0.2541, 0.1803], ["Ge", 0.2459, 0.9959, 0.1803], ["Ge", 0.0041, 0.7541, 0.1803], ["Ge", 0.2459, 0.4959, 0.1803], ["Ge", 0.5041, 0.2541, 0.1803], ["Ge", 0.7459, 0.9959, 0.1803], ["Ge", 0.5041, 0.7541, 0.1803], ["Ge", 0.7459, 0.4959, 0.1803], ["Ge", 0.125, 0.125, 0.1367], ["Ge", 0.375, 0.375, 0.1367], ["Ge", 0.125, 0.625, 0.1367], ["Ge", 0.375, 0.875, 0.1367], ["Ge", 0.625, 0.125, 0.1367], ["Ge", 0.875, 0.375, 0.1367], ["Ge", 0.625, 0.625, 0.1367], ["Ge", 0.875, 0.875, 0.1367], ["Ge", 0.9992, 0.9985, 0.0926], ["Ge", 0.249, 0.2491, 0.0916], ["Ge", 0.0057, 0.4949, 0.0912], ["Ge", 0.2414, 0.7551, 0.0926], ["Ge", 0.5057, 0.9912, 0.0918], ["Ge", 0.7522, 0.2486, 0.0903], ["Ge", 0.4997, 0.503, 0.0937], ["Ge", 0.7524, 0.7452, 0.094], ["Ge", 0.1362, 0.3771, 0.0462], ["Sn", 0.3846, 0.1264, 0.0426], ["Ge", 0.0859, 0.8426, 0.0492], ["Sn", 0.3964, 0.6552, 0.0454], ["Ge", 0.6317, 0.3887, 0.0505], ["Sn", 0.884, 0.1239, 0.038], ["Ge", 0.6111, 0.8457, 0.0505], ["Sn", 0.903, 0.6482, 0.0427], ["Ge", 0.0388, 0.2669, 0.9852], ["Ge", 0.2635, 0.0543, 0.9735], ["Ge", 0.9899, 0.8009, 0.9663], ["Ge", 0.2856, 0.4909, 0.0035], ["Ge", 0.5011, 0.2897, 0.9994], ["Ge", 0.7569, 0.9419, 0.0053], ["Ge", 0.5313, 0.7489, 0.9803], ["Ge", 0.7298, 0.5258, 0.0005], ["Si", 0.2565, 0.1464, 0.634], ["O", 0.6446, 0.3448, 0.6037], ["O", 0.2225, 0.1705, 0.5863], ["O", 0.9125, 0.1532, 0.81], ["O", 0.5027, 0.5415, 0.6789], ["O", 0.0465, 0.3885, 0.9518], ["O", 0.5872, 0.4626, 0.7778], ["Hf", 0.3376, 0.0457, 0.7874], ["O", 0.0641, 0.3692, 0.5988], ["Hf", 0.1207, 0.394, 0.5429], ["O", 0.6733, 0.751, 0.5242], ["O", 0.0393, 0.005, 0.5914], ["O", 0.6053, 0.2975, 0.7158], ["O", 0.2496, 0.8907, 0.5717], ["Hf", 0.0537, 0.7892, 0.855], ["Hf", 0.9612, 0.3107, 0.7768], ["Hf", 0.4847, 0.1667, 0.9018], ["O", 0.1381, 0.6677, 0.4816], ["O", 0.8709, 0.489, 0.8948], ["O", 0.6043, 0.0599, 0.874], ["Hf", 0.7497, 0.6827, 0.6821], ["O", 0.955, 0.37, 0.8355], ["O", 0.6493, 0.0929, 0.5596], ["O", 0.0447, 0.9033, 0.6767], ["O", 0.0397, 0.801, 0.556], ["O", 0.861, 0.2022, 0.6007], ["O", 0.6704, 0.6543, 0.6212], ["O", 0.1675, 0.9428, 0.7549], ["Hf", 0.7192, 0.432, 0.733], ["O", 0.01, 0.4662, 0.5063], ["O", 0.8219, 0.8097, 0.9767], ["O", 0.3532, 0.1017, 0.8532], ["Hf", 0.7973, 0.9025, 0.9176], ["O", 0.9826, 0.8794, 0.8042], ["Hf", 0.7027, 0.1605, 0.7405], ["O", 0.4391, 0.198, 0.7749], ["O", 0.3443, 0.284, 0.9017], ["O", 0.6739, 0.2096, 0.7975], ["Hf", 0.0486, 0.0472, 0.8028], ["Hf", 0.028, 0.2021, 0.6015], ["O", 0.8722, 0.0412, 0.8878], ["O", 0.1085, 0.403, 0.7774], ["O", 0.9414, 0.7946, 0.8987], ["O", 0.8289, 0.2788, 0.7311], ["O", 0.3761, 0.3781, 0.7191], ["O", 0.9606, 0.9554, 0.9577], ["O", 0.5903, 0.5786, 0.4789], ["O", 0.4328, 0.8631, 0.878], ["O", 0.3034, 0.4887, 0.6496], ["Hf", 0.2305, 0.7775, 0.7427], ["Hf", 0.2848, 0.9531, 0.8837], ["O", 0.9403, 0.201, 0.9442], ["O", 0.5559, 0.0793, 0.7116], ["O", 0.734, 0.4332, 0.9575], ["Hf", 0.9609, 0.3367, 0.9004], ["O", 0.7436, 0.4998, 0.6747], ["O", 0.8494, 0.9343, 0.5449], ["O", 0.3885, 0.3857, 0.9806], ["O", 0.3495, 0.0654, 0.5215], ["O", 0.7045, 0.6142, 0.7383], ["Hf", 0.1896, 0.1218, 0.523], ["O", 0.1967, 0.6986, 0.6054], ["Hf", 0.4349, 0.2154, 0.7097], ["O", 0.6453, 0.8077, 0.7819], ["O", 0.13, 0.1803, 0.6579], ["O", 0.3705, 0.2066, 0.6515], ["Hf", 0.3276, 0.5831, 0.5993], ["O", 0.5181, 0.4838, 0.9089], ["Si", 0.9868, 0.9305, 0.5525], ["Hf", 0.5862, 0.8921, 0.8444], ["Hf", 0.8163, 0.855, 0.7835], ["Hf", 0.5513, 0.7094, 0.5735], ["Hf", 0.6108, 0.4893, 0.6309], ["O", 0.7851, 0.2767, 0.8851], ["O", 0.5584, 0.2953, 0.863], ["O", 0.3359, 0.6147, 0.7185], ["Hf", 0.1391, 0.0529, 0.7059], ["O", 0.9134, 0.7096, 0.6609], ["O", 0.8167, 0.6914, 0.8107], ["O", 0.1028, 0.9784, 0.8622], ["O", 0.6826, 0.8158, 0.8862], ["O", 0.7475, 0.2963, 0.5097], ["O", 0.0474, 0.2213, 0.5395], ["Hf", 0.4354, 0.7308, 0.6847], ["O", 0.5547, 0.238, 0.9511], ["O", 0.8512, 0.4563, 0.7751], ["O", 0.0541, 0.9889, 0.5104], ["O", 0.2726, 0.8383, 0.4933], ["O", 0.0809, 0.2046, 0.8791], ["O", 0.7, 0.0222, 0.4739], ["O", 0.498, 0.5362, 0.5852], ["Hf", 0.6787, 0.4207, 0.8994], ["Hf", 0.6485, 0.6276, 0.8], ["Hf", 0.1908, 0.7263, 0.5393], ["O", 0.7026, 0.5212, 0.8462], ["O", 0.3744, 0.0544, 0.9323], ["O", 0.4336, 0.7214, 0.6242], ["Hf", 0.3922, 0.9075, 0.5353], ["O", 0.5215, 0.9107, 0.4919], ["O", 0.0354, 0.1357, 0.7441], ["Hf", 0.6805, 0.9473, 0.5315], ["O", 0.2236, 0.5376, 0.5515], ["O", 0.1612, 0.1145, 0.4592], ["O", 0.2602, 0.5441, 0.953], ["O", 0.2935, 0.895, 0.8167], ["Hf", 0.2334, 0.2548, 0.8544], ["O", 0.6038, 0.7918, 0.6917], ["O", 0.0747, 0.7263, 0.7254], ["O", 0.1468, 0.1584, 0.9645], ["O", 0.5038, 0.9812, 0.7928], ["O", 0.2988, 0.1035, 0.7255], ["O", 0.858, 0.8057, 0.7235], ["O", 0.3361, 0.3736, 0.8184], ["O", 0.2112, 0.7828, 0.88], ["O", 0.7407, 0.9901, 0.7437], ["Si", 0.3707, 0.4953, 0.6938], ["O", 0.1664, 0.4122, 0.8705], ["Hf", 0.0326, 0.0662, 0.9183], ["O", 0.2643, 0.7984, 0.678], ["Hf", 0.5715, 0.9196, 0.7386], ["O", 0.7491, 0.9649, 0.8254], ["Hf", 0.1727, 0.8623, 0.6269], ["O", 0.3876, 0.7119, 0.5468], ["O", 0.8776, 0.3875, 0.441], ["O", 0.6986, 0.9901, 0.9575], ["Hf", 0.5028, 0.3297, 0.806], ["O", 0.4065, 0.4086, 0.4721], ["O", 0.2467, 0.6708, 0.7935], ["O", 0.5429, 0.8834, 0.5708], ["Hf", 0.3517, 0.4607, 0.9105], ["Hf", 0.7573, 0.1342, 0.8498], ["O", 0.3207, 0.572, 0.8623], ["Hf", 0.727, 0.2379, 0.5674], ["O", 0.4089, 0.8427, 0.7345], ["Hf", 0.1901, 0.505, 0.8188], ["O", 0.5152, 0.7062, 0.8276], ["O", 0.192, 0.1443, 0.805], ["O", 0.6253, 0.6269, 0.9829], ["O", 0.2506, 0.0097, 0.6476], ["Hf", 0.3501, 0.731, 0.8421], ["O", 0.0462, 0.6168, 0.8357], ["O", 0.1841, 0.9623, 0.9371], ["Hf", 0.8845, 0.5333, 0.8356], ["Si", 0.9776, 0.7863, 0.6965], ["O", 0.2367, 0.2923, 0.5072]]}, "structure_after_r2scan": {"lattice_angstrom": [[11.592, 0.0, 0.0], [0.0, 11.592, 0.0], [0.0, 0.0, 32.155]], "sites_fractional": [["Ge", 0.0348, 0.0111, 0.4519], ["Ge", 0.287, 0.3005, 0.4565], ["Ge", 0.9803, 0.4946, 0.4537], ["Ge", 0.2193, 0.7439, 0.4457], ["Ge", 0.566, 0.9691, 0.447], ["Ge", 0.7629, 0.2872, 0.4564], ["Ge", 0.4962, 0.4928, 0.4527], ["Ge", 0.7061, 0.6328, 0.4932], ["Ge", 0.1291, 0.3848, 0.4079], ["Sn", 0.3912, 0.1182, 0.4165], ["Ge", 0.1179, 0.8758, 0.4009], ["Sn", 0.3804, 0.6339, 0.4071], ["Ge", 0.6233, 0.3759, 0.4071], ["Sn", 0.8678, 0.1237, 0.4153], ["Ge", 0.6629, 0.8396, 0.3988], ["Sn", 0.8507, 0.6558, 0.4105], ["Ge", 0.0031, 0.2508, 0.3643], ["Ge", 0.2542, 0.0018, 0.3626], ["Ge", 0.9967, 0.7508, 0.3588], ["Ge", 0.2496, 0.5009, 0.3607], ["Ge", 0.5012, 0.2503, 0.3621], ["Ge", 0.7528, 0.9982, 0.3602], ["Ge", 0.5076, 0.7553, 0.3578], ["Ge", 0.7471, 0.5013, 0.3622], ["Ge", 0.125, 0.125, 0.3169], ["Ge", 0.375, 0.375, 0.3169], ["Ge", 0.125, 0.625, 0.3169], ["Ge", 0.375, 0.875, 0.3169], ["Ge", 0.625, 0.125, 0.3169], ["Ge", 0.875, 0.375, 0.3169], ["Ge", 0.625, 0.625, 0.3169], ["Ge", 0.875, 0.875, 0.3169], ["Ge", 0.0041, 0.9959, 0.2734], ["Ge", 0.2459, 0.2541, 0.2734], ["Ge", 0.0041, 0.4959, 0.2734], ["Ge", 0.2459, 0.7541, 0.2734], ["Ge", 0.5041, 0.9959, 0.2734], ["Ge", 0.7459, 0.2541, 0.2734], ["Ge", 0.5041, 0.4959, 0.2734], ["Ge", 0.7459, 0.7541, 0.2734], ["Ge", 0.125, 0.375, 0.2268], ["Sn", 0.375, 0.125, 0.2268], ["Ge", 0.125, 0.875, 0.2268], ["Sn", 0.375, 0.625, 0.2268], ["Ge", 0.625, 0.375, 0.2268], ["Sn", 0.875, 0.125, 0.2268], ["Ge", 0.625, 0.875, 0.2268], ["Sn", 0.875, 0.625, 0.2268], ["Ge", 0.0041, 0.2541, 0.1803], ["Ge", 0.2459, 0.9959, 0.1803], ["Ge", 0.0041, 0.7541, 0.1803], ["Ge", 0.2459, 0.4959, 0.1803], ["Ge", 0.5041, 0.2541, 0.1803], ["Ge", 0.7459, 0.9959, 0.1803], ["Ge", 0.5041, 0.7541, 0.1803], ["Ge", 0.7459, 0.4959, 0.1803], ["Ge", 0.125, 0.125, 0.1367], ["Ge", 0.375, 0.375, 0.1367], ["Ge", 0.125, 0.625, 0.1367], ["Ge", 0.375, 0.875, 0.1367], ["Ge", 0.625, 0.125, 0.1367], ["Ge", 0.875, 0.375, 0.1367], ["Ge", 0.625, 0.625, 0.1367], ["Ge", 0.875, 0.875, 0.1367], ["Ge", 0.992, 0.0061, 0.0905], ["Ge", 0.2462, 0.253, 0.0922], ["Ge", 0.0046, 0.4957, 0.0925], ["Ge", 0.2404, 0.7547, 0.0917], ["Ge", 0.5037, 0.9929, 0.0922], ["Ge", 0.7488, 0.2524, 0.0909], ["Ge", 0.495, 0.5074, 0.0945], ["Ge", 0.7471, 0.7497, 0.0938], ["Ge", 0.1324, 0.3813, 0.0466], ["Sn", 0.3842, 0.1338, 0.0432], ["Ge", 0.0619, 0.8262, 0.0547], ["Sn", 0.3944, 0.6559, 0.0444], ["Ge", 0.6273, 0.3945, 0.0512], ["Sn", 0.8785, 0.1379, 0.0355], ["Ge", 0.6082, 0.8524, 0.0498], ["Sn", 0.8935, 0.6422, 0.0446], ["Ge", 0.0234, 0.2862, 0.9882], ["Ge", 0.2551, 0.0832, 0.9751], ["Ge", 0.9801, 0.8375, 0.972], ["Ge", 0.278, 0.495, 0.0068], ["Ge", 0.4957, 0.2988, 0.9996], ["Ge", 0.7458, 0.9627, 0.0081], ["Ge", 0.5254, 0.7561, 0.9843], ["Ge", 0.7208, 0.5322, 0.0003], ["Si", 0.2398, 0.1318, 0.6358], ["O", 0.6385, 0.3358, 0.6034], ["O", 0.2061, 0.1515, 0.5877], ["O", 0.8866, 0.1964, 0.8107], ["O", 0.4904, 0.5317, 0.679], ["O", 0.0201, 0.4113, 0.9558], ["O", 0.569, 0.4774, 0.7792], ["Hf", 0.313, 0.0482, 0.7878], ["O", 0.0521, 0.3552, 0.5987], ["Hf", 0.1025, 0.3826, 0.5417], ["O", 0.672, 0.7371, 0.5323], ["O", 0.0273, 0.9794, 0.5913], ["O", 0.5849, 0.3064, 0.7176], ["O", 0.2351, 0.8814, 0.569], ["Hf", 0.0482, 0.8113, 0.8616], ["Hf", 0.9331, 0.3511, 0.7814], ["Hf", 0.4684, 0.1868, 0.9009], ["O", 0.1351, 0.6486, 0.4771], ["O", 0.8497, 0.514, 0.8993], ["O", 0.5871, 0.0784, 0.8731], ["Hf", 0.7312, 0.6818, 0.6778], ["O", 0.9408, 0.4083, 0.8395], ["O", 0.6371, 0.076, 0.5631], ["O", 0.0384, 0.8926, 0.677], ["O", 0.0218, 0.784, 0.5471], ["O", 0.8484, 0.1875, 0.6011], ["O", 0.6515, 0.6438, 0.6193], ["O", 0.1951, 0.9245, 0.7498], ["Hf", 0.6949, 0.4439, 0.7334], ["O", 0.9943, 0.4678, 0.5078], ["O", 0.8188, 0.8322, 0.9802], ["O", 0.3323, 0.1165, 0.8545], ["Hf", 0.7914, 0.9253, 0.9195], ["O", 0.9646, 0.9014, 0.8137], ["Hf", 0.6871, 0.1715, 0.7399], ["O", 0.4149, 0.2021, 0.777], ["O", 0.3264, 0.2978, 0.901], ["O", 0.6496, 0.2216, 0.7963], ["Hf", 0.0137, 0.0778, 0.8165], ["Hf", 0.0156, 0.1893, 0.6014], ["O", 0.8652, 0.0578, 0.8846], ["O", 0.0897, 0.4237, 0.7804], ["O", 0.9465, 0.8132, 0.9106], ["O", 0.8105, 0.2997, 0.7342], ["O", 0.3598, 0.3784, 0.7223], ["O", 0.9472, 0.9891, 0.9608], ["O", 0.5639, 0.5653, 0.4972], ["O", 0.4263, 0.8812, 0.8783], ["O", 0.2848, 0.4872, 0.6522], ["Hf", 0.2232, 0.7593, 0.7369], ["Hf", 0.2769, 0.9679, 0.8876], ["O", 0.9285, 0.2217, 0.9437], ["O", 0.5368, 0.0873, 0.7134], ["O", 0.7169, 0.4357, 0.9583], ["Hf", 0.9415, 0.361, 0.9028], ["O", 0.7266, 0.5008, 0.6747], ["O", 0.8362, 0.9251, 0.5445], ["O", 0.377, 0.3883, 0.9831], ["O", 0.3409, 0.0556, 0.5202], ["O", 0.6828, 0.6266, 0.7362], ["Hf", 0.1796, 0.1106, 0.5223], ["O", 0.1776, 0.6918, 0.6027], ["Hf", 0.4105, 0.214, 0.7112], ["O", 0.6382, 0.825, 0.7814], ["O", 0.1107, 0.1587, 0.6592], ["O", 0.3478, 0.2036, 0.6531], ["Hf", 0.3059, 0.5732, 0.5996], ["O", 0.4977, 0.4957, 0.9113], ["Si", 0.974, 0.9154, 0.5497], ["Hf", 0.576, 0.9113, 0.8431], ["Hf", 0.8093, 0.8771, 0.7823], ["Hf", 0.5283, 0.6913, 0.5697], ["Hf", 0.596, 0.4788, 0.63], ["O", 0.7684, 0.2981, 0.8851], ["O", 0.5409, 0.3137, 0.861], ["O", 0.3312, 0.6111, 0.7202], ["Hf", 0.1191, 0.0351, 0.7098], ["O", 0.8958, 0.7083, 0.6618], ["O", 0.8011, 0.7131, 0.8113], ["O", 0.0944, 0.9943, 0.8692], ["O", 0.6848, 0.8428, 0.8836], ["O", 0.7388, 0.2836, 0.5105], ["O", 0.0355, 0.2077, 0.5397], ["Hf", 0.431, 0.7237, 0.6817], ["O", 0.5442, 0.255, 0.9495], ["O", 0.8215, 0.4835, 0.7795], ["O", 0.0405, 0.9824, 0.5096], ["O", 0.2557, 0.8279, 0.4912], ["O", 0.0558, 0.2189, 0.8738], ["O", 0.6852, 0.017, 0.4777], ["O", 0.4758, 0.5206, 0.5871], ["Hf", 0.6573, 0.4392, 0.9], ["Hf", 0.6357, 0.6453, 0.7987], ["Hf", 0.1754, 0.7116, 0.5356], ["O", 0.6837, 0.546, 0.8486], ["O", 0.3661, 0.0754, 0.9343], ["O", 0.4178, 0.7099, 0.6216], ["Hf", 0.3773, 0.8958, 0.5319], ["O", 0.5118, 0.8876, 0.49], ["O", 0.0061, 0.0738, 0.7523], ["Hf", 0.6665, 0.933, 0.5327], ["O", 0.2061, 0.5234, 0.5516], ["O", 0.1525, 0.1063, 0.4595], ["O", 0.2448, 0.5479, 0.9565], ["O", 0.2685, 0.9103, 0.8238], ["Hf", 0.2185, 0.2689, 0.852], ["O", 0.5952, 0.7988, 0.6871], ["O", 0.0623, 0.713, 0.7241], ["O", 0.1399, 0.1888, 0.9635], ["O", 0.4794, 0.9806, 0.791], ["O", 0.2717, 0.114, 0.7275], ["O", 0.8558, 0.8156, 0.7258], ["O", 0.3176, 0.3874, 0.8188], ["O", 0.2049, 0.7974, 0.8857], ["O", 0.7254, 0.0014, 0.7408], ["Si", 0.3578, 0.4917, 0.6949], ["O", 0.1533, 0.4258, 0.8736], ["Hf", 0.0266, 0.0915, 0.9208], ["O", 0.259, 0.7816, 0.6741], ["Hf", 0.5566, 0.923, 0.7364], ["O", 0.7334, 0.9949, 0.8213], ["Hf", 0.1635, 0.8563, 0.6247], ["O", 0.3655, 0.6966, 0.5449], ["O", 0.86, 0.4011, 0.4448], ["O", 0.69, 0.0067, 0.9586], ["Hf", 0.4829, 0.3402, 0.8035], ["O", 0.3934, 0.399, 0.4753], ["O", 0.2376, 0.6805, 0.795], ["O", 0.522, 0.8666, 0.5688], ["Hf", 0.3297, 0.4738, 0.9111], ["Hf", 0.7358, 0.1566, 0.8491], ["O", 0.3029, 0.5904, 0.8647], ["Hf", 0.7144, 0.2224, 0.5673], ["O", 0.4073, 0.8293, 0.7318], ["Hf", 0.1685, 0.5268, 0.8227], ["O", 0.5032, 0.7248, 0.8268], ["O", 0.1673, 0.1512, 0.8054], ["O", 0.629, 0.6405, 0.9811], ["O", 0.2459, 0.996, 0.6492], ["Hf", 0.3384, 0.7479, 0.8429], ["O", 0.0319, 0.6415, 0.8411], ["O", 0.1745, 0.9846, 0.9424], ["Hf", 0.8631, 0.5647, 0.8409], ["Si", 0.9658, 0.7809, 0.6971], ["O", 0.2235, 0.2821, 0.5079]]}, "definitions": "The barrier for holes is the channel's valence edge less the insulator's, and that for electrons is the insulator's conduction edge less the channel's. By our own rule, the glass's valence edge passes over one filled level for every 20 anions, which in oxides usually puts it 0.2 to 0.7 eV under the highest, and with nitrogen can put it further. Its conduction edge passes over up to as many empty levels that are spread over fewer than ten atoms.", "notes_on_the_results": {"caveats": ["The channel has next to no gap in this calculation, and any that the real one has would lower the barrier for electrons."]}, "run_times": ["r²SCAN and HSE06 on the channel's crystal in our DFT code (8 atoms): 55 s on 16 vCPUs (Intel Xeon).", "melt, quench and vibrations of the glass with PET-MAD, 6 runs (99 atoms): 1,576 to 2,757 s each on 4 vCPUs (AMD EPYC).", "r²SCAN relaxation of the glass in our DFT code, 6 runs (99 atoms): 158 to 299 s each on 16 vCPUs (AMD EPYC, Intel Xeon).", "levels of the glass in our DFT code, once with HSE06 and twice with dielectric-dependent PBE0, 6 runs (99 atoms): 419 to 753 s each on 16 vCPUs (AMD EPYC, Intel Xeon).", "melt and quench of the insulator on the channel with PET-MAD, 10 runs (233 atoms): 817 to 1,363 s each on 16 vCPUs (AMD EPYC, Intel Xeon).", "r²SCAN relaxation of the stack in our DFT code, 10 runs (233 atoms): 381 to 1,244 s each on 16 vCPUs (AMD EPYC, Intel Xeon)."]}